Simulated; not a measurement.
{"formula": "La2AgGa4Al3", "space_group": "P-4m2", "property": "orbital make-up of the electronic states", "method": {"name": "r²SCAN, with Löwdin's projections of the states", "program": "our DFT code", "known_error": "In our tests on 61 crystals, our DFT code and VASP agreed within 0.05 eV on a centre and 1 point on a share nine times in ten, but another choice of orbitals often changes a share by 10 to 60% of itself, and typically moves a centre by 0.1 eV, or by 0.3 for an early metal's d and 0.7 for a metal's p."}, "notes": ["Our DFT code projects the states on free atoms' orbitals, made orthogonal by Löwdin's method, and our own script averages over energy, so counts and shares are approximate.", "A shell's centre is the mean energy of the middle 80% of its filled states, over all its element's atoms, and its marks are the means around their 10% and 90% points. Its count includes its share of the bonds, so a formally empty shell has one too.", "Energies are from the Fermi level, and states are counted down to −12 eV, or −17 for La 5d, Ga 4s, Ga 4p and Al 3p. A shell may have gaps between its marks, so its centre is a mean and needn't be a level. Weight in a distant band can pull a mark far out, and the centre too.", "Densities of states are of both spins, and are converged to about 5%, except beside narrow peaks and in dips. Those at the Fermi level are averaged over about 0.1 eV, so beside a steep edge they take in its tail.", "The rest of the states lies in shells that aren't named, such as most elements' outer s, or in no orbital, as between the atoms. Most metals' empty p shells aren't projected on, so their neighbours' counts and shares take in part of that weight.", "The d shell of La is wide enough to take in part of the neighbours' states, so its weight in the filled states and at the Fermi level can be too high.", "The f shell of La is empty in the free atom, so its count is mixed in from other states, and its weight in the filled states and at the Fermi level depends much on the projection."], "structure": {"cell": {"a": 4.383, "c": 10.713}, "sites": [["La", "2g", 0, 0.5, 0.2545], ["Ag", "1a", 0, 0, 0], ["Ga", "1c", 0.5, 0.5, 0.5], ["Ga", "1d", 0, 0, 0.5], ["Ga", "2g", 0, 0.5, 0.8629], ["Al", "1b", 0.5, 0.5, 0], ["Al", "2g", 0, 0.5, 0.6305]], "relaxed_in": "r²SCAN", "starting_structure": "a calculated one from the Alexandria database"}, "values": {"filled_shells": {"La 5d": {"electrons_per_atom": 2.2, "centre_eV": -2.61, "lower_mark_eV": -7.1, "upper_mark_eV": -0.6}, "La 4f": {"electrons_per_atom": 0.2, "centre_eV": -1.67, "lower_mark_eV": -4.9, "upper_mark_eV": -0.2}, "Ag 4d": {"electrons_per_atom": 9.7, "centre_eV": -5.49, "lower_mark_eV": -6.3, "upper_mark_eV": -4.3}, "Ga 4s": {"electrons_per_atom": 1.1, "centre_eV": -7.02, "lower_mark_eV": -9.5, "upper_mark_eV": -2.5}, "Ga 4p": {"electrons_per_atom": 2.3, "centre_eV": -3.22, "lower_mark_eV": -7.2, "upper_mark_eV": -0.9}, "Al 3p": {"electrons_per_atom": 2.0, "centre_eV": -3.8, "lower_mark_eV": -8.3, "upper_mark_eV": -1.2}}, "states_at_the_fermi_level_per_eV_per_atom": 0.23, "mean_states_per_eV_per_atom_in_ranges_from_the_fermi_level": {"−1.5 to 0 eV": 0.33, "−0.3 to 0 eV": 0.17, "0 to 0.3 eV": 0.29, "0 to 1.5 eV": 0.6}, "shares_at_the_fermi_level_percent": {"Ga 4p": 32, "La 5d": 31, "Al 3p": 13, "La 4f": 8, "Ga 4s": 7, "Ag 4d": 2, "the rest": 7}, "states_at_the_fermi_level_per_eV_per_atom_of_its_element": {"La 5d": 0.36, "La 4f": 0.098, "Ag 4d": 0.044, "Ga 4s": 0.04, "Ga 4p": 0.19, "Al 3p": 0.1}}, "ground_state": {"method": "r²SCAN", "program": "our DFT code", "energy_above_hull_meV_per_atom": 30, "magnetic_order": "none"}, "notes_on_the_results": {"notes": ["Within 1.5 eV of the Fermi level the density of states, per eV and atom and averaged over about 0.1 eV, is highest (1.07) at the upper end of that range. Within 1.5 eV of the Fermi level it is lowest (0.16) at −0.15 eV."]}, "run_times": {"this_property": ["Our DFT code, r²SCAN single point with density of states (10 atoms, 256 k-points, 1,350-point k-mesh for the density of states): 23 s on 16 vCPUs (AMD EPYC)."]}}